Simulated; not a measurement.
{"formula": "Ba2CoF6", "space_group": "Cmce", "property": "orbital make-up of the electronic states", "method": {"name": "r²SCAN+U (U = 2.3 eV on Co), with Löwdin's projections of the states", "program": "our DFT code", "known_error": "In our tests on eleven compounds of Cr to Ni, VASP's U, which acts on other orbitals than our DFT code's, gave the d states 1 to 9 points more of the valence edge, in one made the lowest empty state another band's, and moved the d states' centre up by up to 0.4 eV and the anion's p down by up to 0.6 in the five where those were compared, while another choice of orbitals often changes a share by 10 to 60% of itself."}, "notes": ["Our DFT code projects the states on free atoms' orbitals, made orthogonal by Löwdin's method, and our own script averages over energy, so counts and shares are approximate.", "A shell's centre is the mean energy of the middle 80% of its filled states, over all its element's atoms, and its marks are the means around their 10% and 90% points. Its count includes its share of the bonds, so a formally empty shell has one too.", "What a shell has below the lowest energy that is counted, as in the 2s bands of N, O and F, is left out, so its count can be short.", "Energies are from the valence-band top, and states are counted down to −12 eV, or −17 for Ba 5p. A shell may have gaps between its marks, so its centre is a mean and needn't be a level. Weight in a distant band can pull a mark far out, and the centre too.", "The U lowers the filled states of the shell that it acts on and raises the empty ones, so these figures depend on its size.", "The shares of the highest filled and the lowest empty state are means over any states that are degenerate with them. Those within 0.3 eV can differ, since a flatter band nearby can outweigh that state.", "The rest of the states lies in shells that aren't named, such as most elements' outer s, or in no orbital, as between the atoms. Most metals' empty p shells aren't projected on, so their neighbours' counts and shares take in part of that weight.", "The empty d shell of Ba is projected on for the shares, and not for the counts.", "The d shell of Ba is wide enough to take in part of the neighbours' states, so its weight in the filled states can be too high.", "These states are calculated without spin–orbit coupling, which would split Ba 5p.", "The remaining notes are on the crystal's structure and ground state.", "In our tests on five chlorides and bromides, the gap in r²SCAN with a U was up to 1.5 eV too narrow. We have tested no fluoride, whose gap may be several eV too narrow.", "r²SCAN+U can choose the wrong magnetic order, or give one to a crystal that really has none."], "caution": "The crystal's structure or ground state is in some doubt; see the notes after the results.", "structure": {"cell": {"a": 7.881, "b": 10.334, "c": 7.412}, "sites": [["Ba", "8f", 0, 0.1756, 0.3911], ["Co", "4a", 0, 0, 0], ["F", "8f", 0, 0.0779, 0.7359], ["F", "16g", 0.1676, 0.1385, 0.0756]], "relaxed_in": "r²SCAN+U (U = 2.3 eV on Co)", "starting_structure": "a calculated one from the Alexandria database"}, "values": {"filled_shells": {"Ba 5p": {"electrons_per_atom": 5.9, "centre_eV": -10.57, "lower_mark_eV": -10.9, "upper_mark_eV": -9.2}, "Co 3d": {"electrons_per_atom": 7.1, "centre_eV": -2.14, "lower_mark_eV": -5.0, "upper_mark_eV": -0.1}, "F 2p": {"electrons_per_atom": 5.8, "centre_eV": -3.3, "lower_mark_eV": -4.6, "upper_mark_eV": -2.3}}, "shares_within_0.3_eV_of_the_valence_band_top_percent": {"Co 3d": 86, "F 2p": 13, "the rest": 1}, "shares_within_0.3_eV_of_the_conduction_band_bottom_percent": {"Co 3d": 96, "F 2p": 3, "the rest": 1}, "shares_of_the_highest_filled_state_percent": {"Co 3d": 85, "F 2p": 14, "the rest": 1}, "shares_of_the_lowest_empty_state_percent": {"Co 3d": 96, "F 2p": 2, "the rest": 1}, "other_spins_edge_below_the_valence_band_top_eV": 0.59, "other_spins_edge_above_the_conduction_band_bottom_eV": 1.05, "top_and_bottom_have_opposite_spins": false}, "ground_state": {"method": "r²SCAN+U", "program": "our DFT code", "energy_above_hull_meV_per_atom": 30, "magnetic_order": "ferromagnetic", "kind_of_order_is_decided_in_this_method": false}, "notes_on_the_results": {"notes": ["The highest energy at which Ba 5p holds most of the states is −10.29 eV, and the next band begins 4.65 eV above that.", "The remaining notes are on the crystal's structure and ground state.", "Another structure of this formula, one built by analogy with a form of Ba₂CuF₆, in space group Cmce too but with its atoms arranged differently, lies 28 meV per atom below the crystal.", "Another structure of this formula, one from the Materials Project in space group I4/mmm, lies 23 meV per atom below the crystal.", "The magnetic order is undecided, since the lowest states are too close to rank with confidence.", "The electrons with a U may settle in several states, and this is the lowest that a search found in this cell."]}, "run_times": {"this_property": ["Our DFT code, r²SCAN+U single point with density of states, 2 runs (18 atoms, 4×4×4 k-mesh, 648-point k-mesh for the density of states, spin-polarised): 79 s to 1.8 min each on 16 vCPUs (AMD EPYC).", "Of these, the runs added for the analysis of the shells (methods run: r²SCAN+U) used 21 vCPU-minutes.", "Of these, the runs added for the analysis of the band edges (methods run: r²SCAN+U) used 28 vCPU-minutes.", "A calculation may also rest on runs that weren't added for it."]}}